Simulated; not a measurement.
{"formula": "SrMoAsO6", "space_group": "P312", "property": "effective masses", "method": {"name": "r²SCAN+U without spin–orbit coupling or phonons, as the bare bands' conductivity masses, averaged over each edge's carriers at 300 K", "program": "The DFT code and BoltzTraP2 26.3.1"}, "notes": ["A carrier's mass is the harmonic mean over directions.", "The distance to the next band is the least at one k-point, among the states within 0.1 eV of the edge.", "The masses are averaged over magnetic domains.", "The moments are held in their order, which a real crystal may have lost at 300 K. Another order, even of nearly the same energy, can halve or double a heavy mass.", "These masses can depend strongly on the U, and with the same U two codes differed by a quarter in one of our tests. Real carriers in such a crystal may hop as small polarons, which are left out.", "The remaining notes are on the crystal's structure and ground state.", "The gap in r²SCAN+U may be too narrow, but a U on Mo or W can also open a gap in a crystal that is really a metal.", "r²SCAN+U can choose the wrong magnetic order, or give one to a crystal that really has none.", "A U can give moments to a compound with one d electron that really has none, as it does the metal SrVO₃, and VO₂, whose ions really pair."], "caution": "Some of these results are doubtful; see the notes after them.", "values": {"electron_mass_mₑ": 6.1, "electron_masses_by_direction_mₑ": {"in the ab plane": 4.3, "along c": 40}, "electron_density_of_states_mass_mₑ": 10, "effective_density_of_conduction_states_at_300_K_per_cm3": 8.2e+20, "distance_to_the_next_conduction_band_of_its_spin_eV": 0.11, "hole_mass_mₑ": 3.6, "hole_masses_by_direction_mₑ": {"in the ab plane": 2.8, "along c": 8.7}, "hole_density_of_states_mass_mₑ": 3.7, "effective_density_of_valence_states_at_300_K_per_cm3": 1.8e+20, "distance_to_the_next_valence_band_of_its_spin_eV": 1.59}, "structure": {"cell": {"a": 5.12, "c": 5.314}, "sites": [["Sr", "1a", 0, 0, 0], ["Mo", "1d", "1/3", "2/3", 0.5], ["As", "1f", "2/3", "1/3", 0.5], ["O", "6l", 0.4003, 0.0184, 0.3007]], "relaxed_in": "r²SCAN+U (U = 2.7 eV on Mo)", "starting_structure": "a calculated one from the Alexandria database"}, "ground_state": {"method": "r²SCAN+U", "program": "dft", "energy_above_hull_meV_per_atom": 72, "magnetic_order": "antiferromagnetic"}, "notes_on_the_results": {"notes": ["The magnetic cell is twice as large as the crystal's primitive cell. That folds the bands, so the next band can be the same one, brought from another wavevector."], "on_the_method": {"known_error": "We have no test on magnets or on bands as narrow as its electrons' and holes', whose masses depend strongly on the functional and the U, and whose real carriers often hop as small polarons."}}, "run_times": {"this_property": ["r²SCAN+U single point with band energies, 4 runs (18 atoms, 256 k-points, spin-polarised): from 30 s (bands at 78 k-points) to 99 s (bands at 296 k-points) on 16 vCPUs (AMD EPYC), summing to 5.0 min.", "BoltzTraP2, band interpolation and Boltzmann transport (18 atoms, 6 bands, 334 irreducible k-points): 5 s on 4 vCPUs (AMD EPYC).", "Together these used 81 vCPU-minutes."]}}